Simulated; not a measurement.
{"formula": "K2AgPu2S6", "space_group": "C2/m", "property": "relaxed structure and formation energy", "method": {"name": "r²SCAN+rVV10", "program": "dft", "known_error": "On compounds of Pa to Cm in our tests, with or without rVV10, it missed over 50 measured formation enthalpies by 0.07 to 0.08 eV per atom and 147 volumes by 2.2% on average."}, "notes": ["A learned potential took the relaxation's first steps, and DFT finished it. No distortion of lower symmetry was looked for, except any that an order of spins or orbitals brings, so the crystal may be unstable against one.", "The values with spin–orbit coupling rest on a further run, with no atom moved and the spins started along c. All the others leave it out. With Pa to Cm we haven't tested the coupling's effect on the formation energy against measurement, and it can differ much between functionals and between programs.", "The hull is built from a list of measured and predicted phases of these elements, in the same method. Most of those were relaxed by a learned potential and then loosely by DFT, which in a few left the potential's cell as it was.", "In our tests the cohesive energies of 22 transition metals missed by 0.4 eV per atom on average, and a compound carries its elements' errors in proportion.", "In our tests the cohesive energies of Th to Cm missed by up to 1 eV per atom.", "The density takes Pu's mass number as 244.", "A label such as S1 counts that element's sites, in the structure's order.", "The formation energy is relative to bcc K, fcc Ag, distorted δ-Pu (not its usual form, antiferromagnetic in r²SCAN+rVV10, unlike the real metal) and orthorhombic S₈.", "Our list of phases has no other structure of this formula, so none was compared.", "A partly filled 5f shell has several states in r²SCAN, and a calculation can end in one that is up to 0.1 eV per atom above the lowest, with another gap and another ranking of the magnetic orders.", "The moments on plutonium are the spins alone, without the orbital moment, which opposes the spin and is usually as large or larger. The real moments on plutonium, and their order, may be quite different, or they may vanish.", "Plutonium has no stable isotope, so this crystal is radioactive.", "r²SCAN+rVV10 can choose the wrong magnetic order, or give one to a crystal that really has none."], "caution": "Some of these results are doubtful; see the notes after them.", "structure": {"cell": {"a": 6.622, "b": 12.192, "c": 7.72, "beta": 105.96}, "sites": [["K", "4g", 0, 0.1563, 0], ["Ag", "2c", 0, 0, 0.5], ["Pu", "4h", 0, 0.336, 0.5], ["S", "4i", 0.2632, 0, 0.3128], ["S", "8j", 0.2362, 0.1791, 0.7017]], "relaxed_in": "r²SCAN+rVV10", "before_relaxation": {"source": "a calculated one from the Alexandria database", "space_group": "C2/m", "cell": {"a": 6.703, "b": 12.073, "c": 7.793, "beta": 105.35}, "sites": [["K", "4g", 0, 0.156, 0], ["Ag", "2c", 0, 0, 0.5], ["Pu", "4h", 0, 0.3356, 0.5], ["S", "4i", 0.2818, 0, 0.3102], ["S", "8j", 0.2376, 0.1815, 0.6971]]}}, "values": {"formation_energy_eV_per_atom": -1.39, "energy_above_hull_meV_per_atom": 115, "cohesive_energy_eV_per_atom": 4.2, "band_gap_eV": 0.14, "gap_is_direct": false, "least_direct_gap_eV": 0.16, "density_g_per_cm3": 4.8, "volume_Å3_per_atom": 27.24, "magnetic_order": "ferromagnetic", "kind_of_order_is_decided_in_this_method": false, "net_moment_μB_per_formula_unit": 7.0, "formation_energy_with_spin_orbit_eV_per_atom": -1.411, "band_gap_with_spin_orbit_eV": 0.13, "dimensions_of_bonding": 3, "is_polar": false, "nearest_neighbours_Å": {"Ag–S": 2.55, "Pu–S": 2.65, "K–S": 3.13}, "neighbours": {"K": "6 S (2 at 3.13 and 4 at 3.19 Å)", "Ag": "6 S (2 at 2.55 and 4 at 2.88 Å, the nearest two 180° apart) [AgS₆ octahedron, uneven bonds, angles 81 to 99°]", "Pu": "6 S (2 at 2.65, 2 at 2.68 and 2 at 2.70 Å) [PuS₆ octahedron, angles 85 to 97°]", "S1": "1 Ag at 2.55 Å, 2 Pu at 2.70 Å and 2 K at 3.19 Å", "S2": "2 Pu at 2.65 and 2.68 Å, 1 Ag at 2.88 Å and 2 K at 3.13 and 3.19 Å"}, "shortest_distances_of_other_pairs_Å": {"K–K": 3.81, "Ag–Pu": 3.87, "Pu–Pu": 3.92}, "lowest_mixture_of_other_formulas": [{"formula": "KAgPuS3", "space_group": "Cmcm", "share_of_atoms": 0.545, "formation_energy_eV_per_atom": -1.4, "structure_is_by_analogy": true}, {"formula": "KPu2S6", "space_group": "Immm", "share_of_atoms": 0.273, "formation_energy_eV_per_atom": -1.563, "structure_is_by_analogy": true}, {"formula": "K2PuS3", "space_group": "C2/m", "share_of_atoms": 0.182, "formation_energy_eV_per_atom": -1.732, "structure_is_from": "Alexandria"}], "energy_above_that_mixture_meV_per_atom": 115}, "notes_on_the_results": {"notes": ["Through its 6 S, Ag shares edges with 6 Pu. Through its 6 S, Pu shares edges with 3 Ag and 3 Pu. That count leaves out K.", "The magnetic order is undecided, since the lowest states are too close to rank with confidence.", "The band gap is indirect, from a point near k = (0.36, 1, −0.19) to the zone-boundary point k = (0, 0, 0.5). Both edges of the gap belong to the majority spin. The least direct gap within one spin lies at the zone-boundary point k = (0, 0, 0.5). r²SCAN puts the filled 5f levels of plutonium too high and the empty ones too low, so the real gap may be much wider than r²SCAN's. Here k is in the reciprocal axes of the conventional cell.", "Spin–orbit coupling changes the gap by at most a third, and on average narrows the direct gaps by under a third of the least one, so the bands are taken not to be inverted by it.", "A run with spin–orbit coupling can settle in several states, so it was started both afresh and from the saved density of a run without the coupling. The start from the density gives the values with the coupling, since it ended 71 meV per Pu atom below the fresh start, which had no gap, or one under 0.05 eV. These starts can't rule out a still lower state. Each run that read the density was on the DFT code, and its time includes a repeat of the run that saved it."]}, "run_times": {"relaxation_and_ground_state": ["The learned potential PET-OMat, first guess at the structure, which DFT may not use (11 atoms): 7 s on 4 vCPUs (AMD EPYC).", "r²SCAN+rVV10 single point (11 atoms, 40 k-points, spin-polarised): 2.9 min on 4 vCPUs (Intel Xeon).", "r²SCAN+rVV10 single point, 21 runs (spin-polarised): from 32 s (22 atoms, 40 k-points, light settings) to 5.7 min (11 atoms, 192 k-points) on 16 vCPUs, summing to 47 min.", "r²SCAN+rVV10 single point (44 atoms, 40 k-points, spin-polarised): 26 min on 32 vCPUs (Intel Xeon).", "r²SCAN+rVV10 relaxation (11 atoms, 180 k-points, spin-polarised, 7 steps): 2.4 min on 16 vCPUs (AMD EPYC).", "r²SCAN+rVV10 single point, with its SCF unconverged (44 atoms, 40 k-points, spin-polarised): 18 min on 16 vCPUs (Intel Xeon).", "r²SCAN+rVV10 single point with band energies, 3 runs (11 atoms, spin-polarised): from 2.5 min (45 k-points, bands at 16 k-points) to 5.0 min (160 k-points, bands at 131 k-points) on 16 vCPUs (Intel Xeon), summing to 11 min.", "r²SCAN+rVV10+SOC single point with band energies (11 atoms, 45 k-points, bands at 16 k-points): 4.0 min on 16 vCPUs (Intel Xeon).", "r²SCAN+rVV10+SOC single point with band energies, 2 runs (11 atoms, 45 k-points): 12 min (bands at 16 k-points) and 26 min (with a search for the band edges over many further k-points) on 4 vCPUs (Intel Xeon).", "Together these used 38 vCPU-hours."]}}